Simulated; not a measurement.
{"formula": "Sr4CrNb3O12", "space_group": "Im-3m", "property": "band gap", "method": {"name": "HSE06, without phonons or spin–orbit coupling", "program": "dft", "known_error": "In our tests HSE06 and r²SCAN disagreed on which magnets are half-metals, as on Co₂MnSi and Co₂FeSi, and we have no test of one spin's gap against measurement."}, "notes": ["HSE06 exaggerates a metal's splitting of the spins, and can make a half-metal of one that really has no such gap, or no moments.", "The calculation keeps the crystal's symmetry, so it could miss a gap that needs orbitals or charges to order, or atoms to pair.", "Spin–orbit coupling, which is left out, can open a gap in a partly filled 4d or 5d shell.", "An atomic sphere holds only a third to three quarters of a 4d or 5d ion's spin.", "The remaining notes are on the crystal's structure and ground state.", "r²SCAN+U can choose the wrong magnetic order, or give one to a crystal that really has none."], "caution": "Some of these results are doubtful; see the notes after them.", "values": {"band_gap_eV": 0.0, "gap_of_one_spin_eV": 3.9, "sizes_of_the_largest_moments_within_atomic_spheres_μB": {"Cr": 2.36, "Nb": 0.29}}, "structure": {"cell": {"a": 7.994}, "sites": [["Sr", "8c", 0.25, 0.25, 0.25], ["Cr", "2a", 0, 0, 0], ["Nb", "6b", 0, 0.5, 0.5], ["O", "12d", 0.25, 0, 0.5], ["O", "12e", 0.2496, 0, 0]], "relaxed_in": "r²SCAN+U (U = 1 eV on Cr)", "starting_structure": "a calculated one from the Alexandria database"}, "ground_state": {"method": "r²SCAN+U", "program": "dft", "energy_above_hull_meV_per_atom": 27, "band_gap_eV": 0.0, "magnetic_order": "ferrimagnetic"}, "notes_on_the_results": {"notes": ["Those differ slightly, which adds to the error of any difference between the runs, and can by itself fail a check.", "It is a half-metal in HSE06: the majority spin has a gap of 3.90 eV, with the Fermi level about 3.5 eV above the gap's lower edge.", "In r²SCAN+U it is a half-metal too.", "The remaining notes are on the crystal's structure and ground state.", "The lowest calculated mixture of competing phases rests on the fitted energy of Cr, with which that metal's compounds are usually off by 0.1 eV for each of its atoms, and seldom by over 0.3. Alloys and other metal-rich compounds of Cr are left out in r²SCAN+U, and one of them might lower the mixture.", "The ground state's Fermi level lies about 1.0 eV above a gap of about 1.5 eV, with 2 electrons between them for every 20 atoms.", "The crystal comes out as a metal with its U, which suits insulators: a U favours moments, and an order of charges or orbitals that would open a gap can be missed."]}, "run_times": {"this_property": ["HSE06 single point with band energies, 2 runs (20 atoms, 4×4×4 k-mesh, bands at 3 k-points, spin-polarised): 87 s to 3.9 min each on 16 vCPUs (Intel Xeon).", "PBEsol+U single point (20 atoms, 3×3×3 k-mesh, spin-polarised): 9 s on 4 vCPUs (AMD EPYC).", "PBEsol+U search for the lowest filling of the orbitals (20 atoms, 3×3×3 k-mesh, spin-polarised, light settings): 1.7 min on 4 vCPUs (AMD EPYC).", "PBEsol+U single point (20 atoms, 3×3×3 k-mesh, spin-polarised): 11 s on 4 vCPUs (AMD EPYC).", "Together these used 93 vCPU-minutes."]}}